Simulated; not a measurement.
{"formula": "IrPS", "space_group": "P2_13", "property": "electronic permittivity and Born charges", "method": {"name": "HSE06 perturbation theory, with the ions held, on the structure from r²SCAN", "program": "dft", "known_error": "In our tests of HSE06 on 19 crystals without moments, the electronic permittivity was typically 2% from the measured one, and at worst 35% too low."}, "notes": ["The indices and the reflectance, at normal incidence, hold well below the gap and above the vibrations, and the polarisability is by Clausius and Mossotti's relation.", "Tensors have x along a and y in the plane of a and b, and a Born tensor is that of the atom at its site's listed position, with a row for each direction of the field.", "The structure's stability wasn't tested in HSE06.", "The values leave out spin–orbit coupling.", "The remaining notes are on the crystal's structure and ground state.", "The gap in r²SCAN is typically 20 to 30% too narrow, by our tests."], "values": {"electronic_permittivity": 11.9, "refractive_index": 3.45, "principal_refractive_indices": [3.451, 3.451, 3.451], "birefringence": 0.0, "reflectance_below_the_gap": 0.303, "electronic_polarisability_Å3_per_formula_unit": 8.52, "electronic_permittivity_tensor": [[11.9, 0, 0], [0, 11.9, 0], [0, 0, 11.9]], "born_charges_e": [{"site": "Ir", "mean": -2.94, "tensor": [[-2.94, -0.45, -0.39], [-0.39, -2.94, -0.45], [-0.45, -0.39, -2.94]]}, {"site": "P", "mean": 2.71, "tensor": [[2.71, 0.35, 0.18], [0.18, 2.71, 0.35], [0.35, 0.18, 2.71]]}, {"site": "S", "mean": 0.23, "tensor": [[0.23, 0.05, 0.42], [0.42, 0.23, 0.05], [0.05, 0.42, 0.23]]}]}, "structure": {"cell": {"a": 5.667}, "sites": [["Ir", "4a", 0.2562, 0.2562, 0.2562], ["P", "4a", 0.8616, 0.8616, 0.8616], ["S", "4a", 0.64, 0.64, 0.64]], "relaxed_in": "r²SCAN", "starting_structure": "a calculated one from the Materials Project"}, "ground_state": {"method": "r²SCAN", "program": "dft", "energy_above_hull_meV_per_atom": 14, "magnetic_order": "none"}, "notes_on_the_results": {"notes": ["The remaining notes are on the crystal's structure and ground state.", "The crystal lies 14 meV per atom above another structure of this formula, one built by analogy with a form of IrSbS, in space group Pca2_1."]}, "run_times": {"this_property": ["HSE06 single point (12 atoms, 3×3×3 k-mesh): 11 s on 16 vCPUs (AMD EPYC).", "HSE06 DFPT permittivity and Born charges with their ground state (12 atoms, 3×3×3 k-mesh, further k-points of its own for the field's response): 38 s on 16 vCPUs (AMD EPYC).", "Together these used 13 vCPU-minutes."]}}